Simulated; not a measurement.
{"title": "SiHCl₃(g) → SiHCl₂* + Cl*, at two neighbouring top atoms (bare Si and bare Si) on otherwise H-covered 4H-SiC(0001)", "sort": "dissociative adsorption", "process": "epitaxy on 4H-SiC from the vapour, or its doping, pretreatment or contamination", "equation": "SiHCl₃(g) → SiHCl₂* + Cl*", "surface": "H-covered 4H-SiC(0001): the face that ends in Si. Each dangling bond bears H, except at the reacting site. The site is two neighbouring top atoms (Si and Si), which are bare. What it costs to uncover a site isn't counted. In the equation, * marks a group on the surface.", "molecules": ["trichlorosilane"], "series": [{"series": "dissociative adsorption, as the reaction changes (crystal: 4H-SiC; face: (0001); cover of the other sites: H; at two neighbouring top atoms (bare Si and bare Si))", "what_changes": "the reaction", "here": "SiHCl₃(g) → SiHCl₂* + Cl*"}, {"series": "dissociative adsorption, as the face changes (reaction: SiHCl₃(g) → SiHCl₂* + Cl*; crystal: 4H-SiC; cover of the other sites: H)", "what_changes": "the face", "here": "(0001), at two neighbouring top atoms (bare Si and bare Si)"}], "method": {"slab": "The slab has 8 atomic layers, and was built at the bulk's r²SCAN+rVV10 lattice constants. Its lowest two layers are held, as is the underside's ending of H. The top's reconstruction and cover were chosen, and weren't tested against others. For this record DFT relaxed all but the 36 held atoms of the slab's 118 (Si₄₈C₄₈H₂₂), in a periodic cell of 10.65 by 10.65 Å at 120° (0.98 nm²) that is 25 Å high.", "dft": "Plane-wave PAW DFT in our DFT code, with a cutoff of 510 eV (around which the plane waves fade out), a 2×2 mesh of k-points shifted from Γ by 0.5 and 0.5 of a step, Gaussian smearing of 0.02 eV and a dipole correction. Each gas is one molecule in a box, at the same cutoff. Structures were converged on r²SCAN+rVV10's own forces, to 0.03 eV/Å unless a doubt says otherwise, by our optimiser, in which a learned potential only chooses the next point. Each energy is then a single point with a search for lower electronic states, magnetic ones included. The values in HSE06-D3(BJ), rev-vdW-DF2, RPBE and ωB97M-V are such single points on r²SCAN+rVV10's structures, and not those methods' own minima or saddles. RPBE has no dispersion term, so can put a state that dispersion binds, as it does a large adsorbed molecule, far too high.", "search": "Paths were searched with the potential PET-MAD (PET-MAD-S 1.6, learned from r²SCAN without spin), with D3(BJ) added. From 2 choices of reacting atoms it relaxed 240 poses with the bonds half made, tried to climb from 3 of them to saddles, and drove the bonds from 78 other starts, and found 0 paths. A path, or another reaction altogether, may exist.", "zero_point_terms": "They are harmonic, from the vibrations of 17 atoms at and around the reacting bonds, with all the others held. Each is for r²SCAN+rVV10's own states, and needn't suit a method whose value is between others."}, "known_errors": ["This sort of step missed our check against measurements. Against 3 measured activation energies of hydrides' and HCl's sticking on Si(001) and Ge(001), with zero-point terms added and the lowest of our mechanisms for each, r²SCAN+rVV10 was off by 0.33 eV on average (98% of their mean size), and too low in each. On the same structures the error was 0.26 eV (77%) in HSE06-D3(BJ), 0.21 eV (62%) in rev-vdW-DF2, 0.19 eV (57%) in RPBE. An apparent activation energy of sticking is only a rough measure of the saddle's energy from the gas.", "In 94 random steps of this kind, a second search with two to four times the tries found a path more than 0.1 eV lower, or one with no barrier, in 6, where barriers averaged 1.0 eV. Six slower ones hadn't ended, and neither search can find a mechanism that wasn't among its routes.", "On our structures, mostly of non-metals, VASP's single points repeated 133 of r²SCAN+rVV10's barriers to 0.008 eV on average (1% of their mean size), and 159 reaction energies to 0.012 eV (1%). A finer k-mesh moved such values by under 0.01 eV on average (under 1%), and by 0.17 eV at most.", "Energies are electronic ones, extrapolated to no smearing, with no zero-point, thermal or entropy terms and no spin–orbit coupling. They hold for this slab and coverage, and the slab's size wasn't varied for this case."], "doubts": ["Some of these results are doubtful; see the notes after them."], "reacting_bonds": {"where_the_product's_search_began": "SiHCl₂ goes to a surface Si atom and Cl to the other", "bonds_to_form": ["Si119–Si1", "Cl120–Si5"], "bonds_to_break": ["Si119–Cl120"]}, "outcome": "No path for this step was found, so the barrier is unknown. One search ended thus: “The search with the potential found no path.” The product is the lowest that a separate search with the potential found, relaxed by DFT.", "values": [{"quantity": "barrier", "definition": "No path was found.", "eV": null}, {"quantity": "reaction energy", "definition": "The energy of the surface after the step less that of the reactants apart. It's negative where the step releases energy.", "eV": {"r²SCAN+rVV10": -2.88, "HSE06-D3(BJ)": -3.39, "rev-vdW-DF2": -2.92, "RPBE": -1.75, "ωB97M-V": -3.43}, "agreement": "The slab's 4 methods with dispersion agree on the sign, and span 0.55 eV, or 19% of r²SCAN+rVV10's value. RPBE, without dispersion, has the same sign as r²SCAN+rVV10.", "zero_point_term_to_add_eV": {"r²SCAN+rVV10": 0.04}}], "states": {"about": "All of these are r²SCAN+rVV10's, unless a key names another method. An atom's number is its place in the cell, and a bonded neighbour is any atom within about 1.3 times the sum of the covalent radii, which at a saddle can be a mere contact. Energies count from the surface before the step, with any arriving gas far away. Stiff vibrations are the harmonic ones above 1300 cm⁻¹, of the atoms around the reacting bonds alone. Atoms' moments are Hirshfeld's. A slab's gap and edges are those of the whole thin slab at its k-points, surface states and underside included, so they aren't the material's own. Those points omit Γ, so they can overstate even the slab's gap, and serve only to compare states. Where a molecule has no bound empty level, its LUMO is a state of its box. The dipole is the whole cell's, and is positive where its positive end is on top.", "in_order": [{"state": "the surface before the step", "is": "a minimum", "bonded_neighbours_Å": {"Si1": "C23 1.88, C15 1.88, C13 1.88", "Si5": "C19 1.88, C15 1.88, C18 1.88"}, "bader_charges_e": {"Si1": 2.16, "Si5": 2.16}, "moments_muB": {"cell": -2.0, "Si1": -0.61, "Si5": -0.61, "C15": -0.11}, "gap_eV": {"r²SCAN+rVV10": 1.67, "HSE06-D3(BJ)": 2.09}, "band_edges_from_the_vacuum_eV": {"r²SCAN+rVV10": {"highest_filled": -5.28, "lowest_empty": -3.61}, "HSE06-D3(BJ)": {"highest_filled": -5.52, "lowest_empty": -3.43}}, "dipole_e_Å": -1.01}, {"state": "the arriving gas", "is": "a molecule of SiHCl₃", "lengths_Å": {"Si119–Cl120": 2.03}, "stiff_vibrations_per_cm": [2303], "bonded_neighbours_Å": {"Si119": "H123 1.47, Cl122 2.03, Cl120 2.03, Cl121 2.03", "Cl120": "Si119 2.03"}, "bader_charges_e": {"Si119": 2.97, "Cl120": -0.77}, "homo_lumo_gap_eV": {"r²SCAN+rVV10": 7.45, "HSE06-D3(BJ)": 8.21}}, {"state": "the surface after the step", "is": "a minimum", "energy_eV": -2.88, "lengths_Å": {"Si119–Si1": 2.46, "Cl120–Si5": 2.07, "Si119–Cl120": 3.46}, "stiff_vibrations_per_cm": [2271], "bonded_neighbours_Å": {"Si1": "C13 1.90, C23 1.90, C15 1.90, Si119 2.46", "Si5": "C19 1.86, C18 1.87, C15 1.87, Cl120 2.07", "Si119": "H123 1.47, Cl121 2.05, Cl122 2.06, Si1 2.46", "Cl120": "Si5 2.07"}, "bader_charges_e": {"Si1": 2.23, "Si5": 2.92, "Si119": 2.09, "Cl120": -0.78, "sum over the atoms from the gas": -0.9}, "gap_eV": {"r²SCAN+rVV10": 3.1, "HSE06-D3(BJ)": 3.7}, "band_edges_from_the_vacuum_eV": {"r²SCAN+rVV10": {"highest_filled": -6.65, "lowest_empty": -3.55}, "HSE06-D3(BJ)": {"highest_filled": -7.06, "lowest_empty": -3.36}}, "dipole_e_Å": -1.24}]}, "structures": {"about": "Positions in Å of the reacting groups and the atoms that hold them, with the vacuum along +z. The slab is periodic in its plane, so two bonded atoms may be printed a cell apart. The minima and saddles are r²SCAN+rVV10's.", "the surface before the step": "Si1 1.78 0.00 15.22; Si5 1.78 3.08 15.22; C13 3.56 0.00 14.63; C15 0.88 1.54 14.63; C18 3.56 3.07 14.63; C19 0.88 4.62 14.62; C23 0.88 -1.55 14.62", "the surface after the step": "Si1 1.77 0.00 15.34; Si5 1.78 3.09 15.22; C13 3.55 0.00 14.67; C15 0.89 1.54 14.67; C18 3.55 3.08 14.62; C19 0.89 4.61 14.63; C23 0.89 -1.54 14.66; Si119 1.74 -0.29 17.78; Cl120 1.81 3.13 17.29; Cl121 3.43 0.32 18.79; Cl122 0.14 0.47 18.82; H123 1.67 -1.73 18.05"}, "notes_on_the_results": {"doubts": ["The program warned of the electronic state or energy of the surface before the step (changed order)."]}, "run_times": ["relaxations with the learned potential PET-MAD and D3(BJ) (118 atoms): 30 s on 8 vCPUs (Intel Xeon).", "r²SCAN+rVV10 relaxation in our DFT code, with the learned potential PET-MAD choosing the steps, 6 runs (118 to 123 atoms): 87 to 211 s each on 16 vCPUs (AMD EPYC).", "r²SCAN+rVV10 single point in our DFT code, with a search for lower electronic states, 6 runs (118 to 123 atoms): 104 to 338 s each on 16 vCPUs (AMD EPYC).", "search for the step's paths with the learned potential PET-MAD and D3(BJ), 2 runs (123 atoms): 1,557 to 4,857 s each on 16 vCPUs (AMD EPYC).", "search for the lowest product with the learned potential PET-MAD and D3(BJ) (123 atoms): 147 s on 16 vCPUs (AMD EPYC).", "r²SCAN+rVV10 relaxation of a molecule in our DFT code, with the learned potential PET-MAD choosing the steps (5 atoms): 15 s on 8 vCPUs (AMD EPYC).", "r²SCAN+rVV10 single point of a molecule in our DFT code, with a search for lower electronic states (5 atoms): 18 s on 8 vCPUs (AMD EPYC).", "rev-vdW-DF2 single point of a molecule in our DFT code, with a search for lower electronic states (5 atoms): 12 s on 8 vCPUs (AMD EPYC).", "RPBE single point of a molecule in our DFT code, with a search for lower electronic states (5 atoms): 7 s on 8 vCPUs (AMD EPYC).", "HSE06-D3(BJ) single point of a molecule in our DFT code, with a search for lower electronic states (5 atoms): 16 s on 8 vCPUs (AMD EPYC).", "ωB97M-V single point of a molecule in our DFT code, with a search for lower electronic states (5 atoms): 86 s on 8 vCPUs (AMD EPYC).", "rev-vdW-DF2 single point in our DFT code, with a search for lower electronic states, 2 runs (118 to 123 atoms): 52 to 92 s each on 16 vCPUs (AMD EPYC).", "RPBE single point in our DFT code, with a search for lower electronic states, 2 runs (118 to 123 atoms): 33 to 91 s each on 16 vCPUs (AMD EPYC).", "HSE06-D3(BJ) single point in our DFT code, with a search for lower electronic states, 2 runs (118 to 123 atoms): 13 to 14 s each on one H200.", "ωB97M-V single point in our DFT code, with a search for lower electronic states, 2 runs (118 to 123 atoms): 31 to 35 s each on one H200.", "r²SCAN+rVV10 force constants by finite differences in our DFT code, 2 runs (118 to 123 atoms): 632 to 5,460 s each on 16 vCPUs (AMD EPYC, Intel Xeon).", "r²SCAN+rVV10 force constants by finite differences in our DFT code (5 atoms): 65 s on 8 vCPUs (AMD EPYC)."]}